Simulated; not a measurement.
{"formula": "CsEr2Ag3Te5", "space_group": "Cmcm", "property": "lattice thermal conductivity", "of": {"temperature_K": 600}, "method": {"name": "the phonons' Boltzmann equation with three-phonon, four-phonon and isotope scattering, and wave-like tunnelling between branches, on forces from r²SCAN+rVV10", "program": "Our DFT code, phono3py 4.13 and FourPhonon 1.3, with our own scripts for the force constants", "known_error": "In our tests near 300 K, some in PBEsol, crystals that were too anharmonic for this method or had imaginary modes came out at 0.3 to 4 times the measured value."}, "notes": ["An element's sites are numbered in the order in which the structure lists them.", "Wavevectors q are in the reciprocal axes of the conventional cell.", "Our tests of these vibrations against measurement had no crystal with a partly filled 4f shell in the core.", "The values leave out spin–orbit coupling.", "The remaining notes are on the crystal's structure and ground state.", "Er is calculated as trivalent, with its 4f electrons held in the core, so their moment and levels are left out. Its PAW file is pslibrary's, regenerated with an added f projector that was set by agreement with VASP.", "r²SCAN+rVV10 puts Cu's and Ag's filled d levels too high, so such a compound's gap is typically 0.6 to 1.1 eV too narrow, and can close.", "With spin–orbit coupling a gap in r²SCAN+rVV10 is usually too narrow, so it needn't be nearer the real one than the gap without.", "The ground state's values with spin–orbit coupling are our DFT code's without it, plus the changes that VASP finds in r²SCAN, since our DFT code can't add it with our PAW files that hold 4f electrons in the core."], "caution": "Some of these results are doubtful; see the notes after them.", "values": {"conductivity_W_per_m_K": null}, "structure": {"cell": {"a": 4.497, "b": 16.239, "c": 18.397}, "sites": [["Cs", "4c", 0, 0.0558, 0.25], ["Ag", "4c", 0, 0.3403, 0.25], ["Ag", "8f", 0, 0.4194, 0.5355], ["Er", "8f", 0, 0.1935, 0.5947], ["Te", "4c", 0, 0.7425, 0.25], ["Te", "8f", 0, 0.1774, 0.0706], ["Te", "8f", 0, 0.4334, 0.1187]], "relaxed_in": "r²SCAN+rVV10", "starting_structure": "a measured one from the Crystallography Open Database"}, "ground_state": {"method": "r²SCAN+rVV10", "program": "our DFT code", "energy_above_hull_meV_per_atom": 0, "magnetic_order_without_4f_moments": "none"}, "notes_on_the_results": {"notes": ["The conductivity isn't settled, since in displacements as large as thermal motion's at 600 K the cubic forces are 34.7% of the harmonic ones, and we trust force constants of the lattice at rest only up to 30%. The fitted force constants give no imaginary phonon.", "Its phonons' widths are on average 12.9% of their frequencies, where we trust this perturbation theory only up to 8%. The solution itself came to 0.43 W/(m K), as a mean over directions. That and the figures below may be far off, and count as no values. In our tests, crystals that were too anharmonic mostly came out at 0.4 to 0.9 times their measured conductivities, but CuI at 4 times. The force constants were fitted to the forces in 64 randomly displaced supercells, with Born charges found by perturbation theory in our DFT code with r²SCAN.", "By direction, the solution came to 0.52 W/(m K) along a, 0.34 along b and 0.43 along c.", "The heat capacity is 1.35 MJ/(m³ K). In displacements as large as classical thermal motion's, the cubic forces are 35% of the harmonic ones. The strongest bonds set that figure, which says little of a loosely held atom. Over all the modes, most of which carry little heat, the phonons' widths are on average 12.9% of their frequencies. Four-phonon collisions make 24% of the scattering of those that carry the heat.", "Half of the heat is carried by phonons below 21 cm⁻¹, and nine tenths below 57, in a spectrum that reaches 155. Half is carried by free paths of over 12 nm, in modes that hold 0.42% of the heat capacity. Half is carried by phonons that are faster than 1.4 km/s, and half by those that live longer than 6.2 ps. These medians follow whichever modes still carry the heat, so more scattering can raise them.", "By frequency, in steps of 10 cm⁻¹ from zero, the shares of the heat are 12, 36, 24, 10, 5, 4, 4 and 2%, with 4% above 80. By branch, counted from the lowest at each wavevector, the first 6 carry 27, 20, 14, 6, 11 and 1%, and the other 60 together 22%.", "These are the 8 modes with the largest shares of the heat on this mesh of 270 wavevectors, each with its number of equivalent wavevectors, its frequency, speed and lifetime, and their joint share: branch 3 at q = (1/15, 0, 0), ×2, 16 cm⁻¹, 3.1 km/s, 19 ps, 4.9%; branch 1 at q = (1/15, 1/3, 0), ×4, 12 cm⁻¹, 1.4 km/s, 35 ps, 4.4%; branch 2 at q = (1/15, 0, 0), ×2, 8 cm⁻¹, 1.6 km/s, 66 ps, 4.4%; branch 5 at q = (1/15, 0, 1/3), ×4, 23 cm⁻¹, 2.7 km/s, 9.9 ps, 4.3%; branch 1 at q = (0, 0, 1/3), ×2, 9 cm⁻¹, 1.5 km/s, 44 ps, 3.9%; branch 1 at q = (1/15, 1/3, 1/3), ×8, 15 cm⁻¹, 1.3 km/s, 17 ps, 3.5%; branch 3 at q = (1/15, 1/3, 0), ×4, 24 cm⁻¹, 2.4 km/s, 5.3 ps, 2.1%; branch 2 at q = (1/15, 0, 1/3), ×4, 15 cm⁻¹, 1.7 km/s, 11 ps, 2.0%. The modes nearest Γ also stand for the longer waves that the mesh misses, so their shares, and those of the lowest frequencies, depend on the mesh. The four-phonon rates are sampled at random, so the lifetime and share of a mode that is scattered mostly that way can be far off.", "It would be 19% higher without four-phonon scattering, the same with one isotope of each element, and the same by relaxation times, which treat every collision as resisting the flow. Tunnelling between modes gives 45% of it, or 0.20 W/(m K), which is left out of the shares of the heat above. Our own correction for the longest sound waves, which phono3py's mesh samples poorly, gives 10% of the conductivity. In grains of 100 nm, whose walls scatter every phonon, it is 0.39 W/(m K), or 91% as much. That includes 0.20 W/(m K) of tunnelling, which was calculated again with the walls' scattering added to the modes' widths. Of the heat in those grains, tunnelling aside, half is carried below 23 cm⁻¹ and nine tenths below 62, and the lowest three branches carry 55%. With tunnelling, the conductivity within such a grain is 0.47 W/(m K) along a, 0.31 along b and 0.40 along c. Tunnelling isn't calculated again for the mean values without four-phonon scattering and with one isotope of each element, but is held at 0.20 W/(m K).", "By the fitted force constants, the lowest optical mode at Γ is 24 cm⁻¹, moving the atoms mostly along a, with 45% of its kinetic energy on Te (24% on Te2 and 21% on Te3), 32% on Er and 23% on Ag (23% on Ag2); and the lowest mode of the waves that double the cell, at q = (0, 0, 1/2), is 14 cm⁻¹, moving the atoms mostly along a, with 44% of its kinetic energy on Te (18% on Te3 and 18% on Te2), 25% on Er and 23% on Ag (16% on Ag2). Under 40 cm⁻¹ the fit can be off by tens of cm⁻¹, and can hide a weak instability. A mode can be low because its atoms are heavy, so these shares needn't show which atom is held most loosely.", "At 600 K its phonons are strongly damped. Heat then also shifts their frequencies, which is left out, and can change the value by a third or more. The 4f levels of Er, which scatter phonons and hold heat in a real crystal, are left out.", "A separate calculation of its harmonic spectrum, by frozen waves, found no imaginary mode at its own wavevectors.", "The remaining notes are on the crystal's structure and ground state.", "The ground state's band edges weren't searched for again with spin–orbit coupling, so its gap with that may be too wide."]}, "run_times": {"this_property": ["Drawing of randomly displaced supercells: 2 s on 4 vCPUs (Intel Xeon).", "Our DFT code, r²SCAN+rVV10 single point, 68 runs: from 17 s (66 atoms, 4 k-points) to 5.4 min (110 atoms, 12 k-points) on 16 vCPUs, summing to 58 min.", "Our DFT code, r²SCAN DFPT permittivity and Born charges with their ground state (22 atoms, 40 k-points, 144-point k-mesh for the field's response in a reduced basis): 22 min on 16 vCPUs (Intel Xeon).", "phono3py and FourPhonon, phonon Boltzmann transport with three-phonon scattering and randomly sampled four-phonon processes, after a fit of force constants to given forces (22 atoms, 270 three-phonon q-points): 4.8 min on 16 vCPUs (AMD EPYC).", "Together these used 23 vCPU-hours."]}}